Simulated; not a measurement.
{"formula": "Ca2Ag2Zn", "space_group": "P4/mbm", "property": "orbital make-up of the electronic states", "method": {"name": "r²SCAN, with Löwdin's projections of the states", "program": "our DFT code", "known_error": "In our tests on 61 crystals, our DFT code and VASP agreed within 0.05 eV on a centre and 1 point on a share nine times in ten, but another choice of orbitals often changes a share by 10 to 60% of itself, and typically moves a centre by 0.1 eV, or by 0.3 for an early metal's d and 0.7 for a metal's p."}, "notes": ["Our DFT code projects the states on free atoms' orbitals, made orthogonal by Löwdin's method, and our own script averages over energy, so counts and shares are approximate.", "A shell's centre is the mean energy of the middle 80% of its filled states, over all its element's atoms, and its marks are the means around their 10% and 90% points. Its count includes its share of the bonds, so a formally empty shell has one too.", "In our tests against measurement (in arXiv:1505.05245 and arXiv:2007.11150), r²SCAN put the d states of Zn and Cd 1.6 to 3.2 eV too high.", "Energies are from the Fermi level, and states are counted down to −12 eV, or −17 for Zn 3d. A shell may have gaps between its marks, so its centre is a mean and needn't be a level. Weight in a distant band can pull a mark far out, and the centre too.", "Densities of states are of both spins, and are converged to about 5%, except beside narrow peaks and in dips. Those at the Fermi level are averaged over about 0.1 eV, so beside a steep edge they take in its tail.", "The empty d shell of Ca is projected on for the shares, and not for the counts.", "The d shell of Ca is wide enough to take in part of the neighbours' states, so its weight at the Fermi level can be too high."], "caution": "Some of these results are doubtful; see the notes after them.", "structure": {"cell": {"a": 7.482, "c": 4.298}, "sites": [["Ca", "4g", 0.175, 0.675, 0], ["Ag", "4h", 0.3687, 0.8687, 0.5], ["Zn", "2b", 0, 0, 0.5]], "relaxed_in": "r²SCAN", "starting_structure": "a calculated one from the Alexandria database"}, "values": {"filled_shells": {"Ag 4d": {"electrons_per_atom": 9.9, "centre_eV": -5.28, "lower_mark_eV": -5.8, "upper_mark_eV": -4.7}, "Zn 3d": {"electrons_per_atom": 10.0, "centre_eV": -7.27, "lower_mark_eV": -7.3, "upper_mark_eV": -7.2}}, "states_at_the_fermi_level_per_eV_per_atom": 0.53, "mean_states_per_eV_per_atom_in_ranges_from_the_fermi_level": {"−1.5 to 0 eV": 0.37, "−0.3 to 0 eV": 0.46, "0 to 0.3 eV": 0.58, "0 to 1.5 eV": 0.66}, "shares_at_the_fermi_level_percent": {"Ca 3d": 38, "Ag 4d": 2, "the rest": 60}, "states_at_the_fermi_level_per_eV_per_atom_of_its_element": {"Ca 3d": 0.5, "Ag 4d": 0.029, "Zn 3d": 0.004}}, "ground_state": {"method": "r²SCAN", "program": "our DFT code", "energy_above_hull_meV_per_atom": 87, "magnetic_order": "none"}, "notes_on_the_results": {"notes": ["Within 1.5 eV of the Fermi level the density of states, per eV and atom and averaged over about 0.1 eV, is highest (0.81) at +0.65 eV. Within 1.5 eV of the Fermi level it is lowest (0.32) at −1.15 eV.", "The rest of the states lies in shells that aren't named, such as most elements' outer s, or in no orbital, as between the atoms. At the Fermi level it is so large that the named shells are a poor description. Most metals' empty p shells aren't projected on, so their neighbours' counts and shares take in part of that weight."]}, "run_times": {"this_property": ["Our DFT code, r²SCAN single point with density of states, 2 runs (10 atoms, 200 k-points, 1,215-point k-mesh for the density of states): 13 to 19 s each on 16 vCPUs (AMD EPYC).", "Of these, the runs added for the analysis of the shells (methods run: r²SCAN) used 5.1 vCPU-minutes.", "Of these, the runs added for the analysis of the Fermi level (methods run: r²SCAN) used 3.5 vCPU-minutes.", "A calculation may also rest on runs that weren't added for it."]}}